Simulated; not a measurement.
{"formula": "Na4GeSe4·14H2O", "space_group": "C2", "property": "band gap", "method": {"name": "HSE06, without phonons or spin–orbit coupling, but for the values that name the coupling", "program": "dft", "known_error": "In our tests on 150 semiconductors to which it gave 1 to 4 eV, HSE06 missed the measured gap by 0.3 eV on average, and was up to about 1 eV too narrow in ionic ones."}, "notes": ["In our tests on 16 gaps under 4 eV, HSE06 with the coupling was 0.2 eV narrower than measured on average, and it can be 1 eV narrower in an ionic crystal.", "Coordinates of k are in the reciprocal axes of the conventional cell."], "structure": {"cell": {"a": 12.746, "b": 10.877, "c": 8.041, "beta": 107.72}, "sites": [["Na", "4c", 0.1445, 0, 0.5897], ["Na", "4c", 0.166, 0.7046, 0.3214], ["Ge", "2a", 0, 0.2848, 0], ["O", "4c", 0.0072, 0.9771, 0.3068], ["O", "4c", 0.0298, 0.7165, 0.8161], ["O", "4c", 0.141, 0.2142, 0.5533], ["O", "4c", 0.1416, 0.7853, 0.5787], ["O", "4c", 0.171, 0.849, 0.093], ["O", "4c", 0.187, 0.5084, 0.4781], ["O", "4c", 0.2227, 0.563, 0.1416], ["H", "4c", 0.0102, 0.8958, 0.2602], ["H", "4c", 0.0386, 0.0326, 0.2378], ["H", "4c", 0.0404, 0.6271, 0.8296], ["H", "4c", 0.0823, 0.753, 0.9201], ["H", "4c", 0.091, 0.7561, 0.6401], ["H", "4c", 0.1033, 0.2701, 0.6119], ["H", "4c", 0.1139, 0.2338, 0.4296], ["H", "4c", 0.1213, 0.4666, 0.4026], ["H", "4c", 0.1514, 0.9364, 0.0845], ["H", "4c", 0.1692, 0.5102, 0.06], ["H", "4c", 0.1805, 0.5014, 0.5943], ["H", "4c", 0.213, 0.759, 0.6594], ["H", "4c", 0.2347, 0.0978, 0.9306], ["H", "4c", 0.2481, 0.8494, 0.095], ["Se", "4c", 0.0484, 0.4107, 0.7946], ["Se", "4c", 0.1504, 0.1592, 0.1377]], "relaxed_in": "r²SCAN+rVV10", "starting_structure": "a calculated one from the Materials Project"}, "values": {"band_gap_eV": 3.43, "gap_type": "indirect, but nearly direct", "valence_top_at": "zone-boundary point k = (1, 0, −0.5)", "conduction_bottom_at": "Γ", "least_direct_gap_eV": 3.46, "least_direct_gap_at": "Γ", "band_gap_with_spin_orbit_eV": 3.38}, "ground_state": {"method": "r²SCAN+rVV10", "program": "dft", "energy_above_hull_meV_per_atom": 0, "band_gap_eV": 2.73, "magnetic_order": "none"}, "notes_on_the_results": {"notes": ["The gap with spin–orbit coupling is HSE06's, less the 0.05 eV that the coupling takes from the gap in r²SCAN on this structure."]}, "run_times": {"this_property": ["HSE06 single point with band energies (51 atoms, 18 k-points, bands at 4 k-points): 1.9 min on 16 vCPUs (AMD EPYC).", "r²SCAN single point, 2 runs (51 atoms): 11 s (18 k-points) and 28 s (80 k-points) on 16 vCPUs (AMD EPYC).", "r²SCAN single point with band energies, 2 runs (51 atoms, 18 k-points): 19 s (bands at 35 k-points) and 19 s (bands at 24 k-points) on 16 vCPUs (AMD EPYC).", "r²SCAN+SOC single point with band energies (51 atoms, 18 k-points, with a search for the band edges over many further k-points): 2.4 min on 16 vCPUs (AMD EPYC).", "Together these used 88 vCPU-minutes.", "Of these, the runs added for a study of the band edges with spin–orbit coupling (methods run: r²SCAN, r²SCAN+SOC) used 58 vCPU-minutes.", "A calculation may also rest on runs that weren't added for it."]}}